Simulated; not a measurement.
{"reaction": "Si(NEtMe)4 → SiH(NEtMe)3 + MeN=CHMe", "what": "β-Hydride elimination from NEtMe in tetrakis(ethylmethylamino)silane, in the gas", "ligands": {"NEtMe": "ethylmethylamido"}, "about": "Each species is calculated as one uncharged molecule in vacuum, in its lowest form found, whatever its form in a real solid, liquid or vapour. Molecules are chosen to fill series, and some have never been made.", "series": ["β-Hydride elimination from NEtMe in M(NEtMe)4, in the gas", "β-Hydride elimination from X in SiX4, in the gas", "β-Hydride elimination from NEtMe in Si(NEtMe)Z3, in the gas"], "method": {"program": "The DFT code, in Gaussian basis sets, with all electrons and scalar relativity (X2C).", "structures": "Shapes, conformers and spins were searched with the learned potential OrbMol-v2. The lowest few of each spin were then relaxed in PBE0-D3(BJ), which also gave the harmonic vibrations. That used x2c-TZVPPall on C and H, and the energies' basis on other atoms.", "energies": "Single points on those structures, each with a search for lower electronic states, in x2c-TZVPPall (quadruple zeta from K on) with added diffuse functions, and with no counterpoise correction. Open shells are unrestricted, and so is a singlet where that lowers it. Each species has the spin that is lowest in ωB97M-V, which is the main method. ωB97M(2) is a double hybrid.", "thermal_terms": "An ideal gas at 1 bar, of rigid rotors with PBE0-D3(BJ)'s unscaled harmonic vibrations. The entropy of modes under about 100 cm⁻¹ is damped by Grimme's formula. Only one conformer counts, so entropies and free energies of floppy molecules are rough. All the methods share these terms, and the spin–orbit shift.", "charges_and_bond_orders": "Intrinsic charges and spin populations come from the DFT code's own form of intrinsic atomic orbitals, and bond orders are Wiberg–Mayer indices in similar orbitals.", "spin_orbit_coupling": "Only degenerate radicals' first-order lowering is counted, from their PBE0 orbitals, or for a free atom from the DFT code's built-in PBE atom."}, "check_against_measurements": "This kind of step is unchecked, as the check had no such case. On 16 measured enthalpies of reductive elimination (of H2, CH4, SiH4 or a halogen, mostly from groups 13 and 14), ωB97M-V is off by a mean of 11 kJ/mol (3.7%), and passes the marks that were set beforehand.", "check_of_the_search": "Of 139 random reactions that were searched again, with 2.5 times the effort and other random starts, 0 of 263 species and 2 of 32 saddles came out over 4 kJ/mol lower. The largest fall in a barrier was 41 kJ/mol (13%). The reaction enthalpies moved by a mean of 0.1 kJ/mol (0.04%). That leaves out 1 whose repeat hadn't ended.", "products_less_reactants": {"enthalpy_at_298_K_kJ_per_mol": {"ωB97M-V": 152.8, "PBE0-D3(BJ)": 153.4, "r²SCAN-D4": 145.8, "ωB97M(2)": 148.7}, "agreement": "The 4 values agree on its sign. They span 8 kJ/mol, or 5% of ωB97M-V's.", "no_value": {"CCSD(T)": "A run failed, or lacked memory."}, "its_parts_kJ_per_mol": {"ωB97M-V electronic energy": 169.7, "spin–orbit shift": 0.0, "PBE0-D3(BJ) zero-point energy": -19.1, "heating to 298 K": 2.2}, "PBE0-D3(BJ)_entropy_at_298_K_J_per_mol_K": 207, "ωB97M-V_Gibbs_energy_at_1_bar_kJ_per_mol": {"298 K": 91, "500 K": 48, "700 K": 6}, "D3(BJ)_dispersion's_part_of_PBE0's_value_kJ_per_mol": 33.3}, "barrier": {"path": "One step, in the reactant's spin, in which a hydrogen moves from the ligand's β carbon to the centre, through a four-membered ring. No other mechanism was searched, and one may be faster.", "search": "It's the lowest found in 48 tries with the learned potential OrbMol-v2, refined in PBE0-D3(BJ). Only the potential's own saddle, which lies close by, was followed downhill to both sides.", "check_against_measurements": "This reaction counts as unchecked, as the check had too few cases like it. A check on 9 measured activation energies (of β-hydride elimination from alkyls of B, Al and Ga, and of the decay of SiH4, Si2H6 and GeH4) missed its marks, as only 5 gave a saddle in PBE0. With ωB97M-V added for such saddles, 9 of the same cases give one, and ωB97M-V is off by a mean of 10 kJ/mol (6.3%), and most on Si2H6, whose saddle lies under its products. Its changes between like molecules are 83% off, and too few are clear for a verdict.", "from_the_separate_reactants_to_the_saddle_without_tunnelling": {"enthalpy_at_298_K_kJ_per_mol": {"ωB97M-V": 319.8, "PBE0-D3(BJ)": 309.4, "r²SCAN-D4": 296.5, "ωB97M(2)": 318.9}, "agreement": "The 4 values agree on its sign. They span 23 kJ/mol, or 7% of ωB97M-V's.", "no_value": {"CCSD(T)": "A run failed, or lacked memory."}, "its_parts_kJ_per_mol": {"ωB97M-V electronic energy": 335.7, "spin–orbit shift": 0.0, "PBE0-D3(BJ) zero-point energy": -14.3, "heating to 298 K": -1.6}, "PBE0-D3(BJ)_entropy_at_298_K_J_per_mol_K": -9, "ωB97M-V_Gibbs_energy_at_1_bar_kJ_per_mol": {"298 K": 323, "500 K": 324, "700 K": 325}, "D3(BJ)_dispersion's_part_of_PBE0's_value_kJ_per_mol": 0.4}, "saddle_in_PBE0-D3(BJ)": {"imaginary_wavenumber_cm⁻¹": 570, "breaking": [{"bond": "C–H", "length_Å": 1.917, "order": 0.17}, {"bond": "Si–N", "length_Å": 1.919, "order": 0.48}], "forming": [{"bond": "Si–H", "length_Å": 1.681, "order": 0.47}], "moving_hydrogen's_intrinsic_charge_e": -0.29, "centre's_intrinsic_charge_e": 1.32, "atoms_Å": "Si 0.000 0.000 0.000; C 3.430 1.713 0.022; C 2.214 1.031 0.524; N 1.013 1.539 0.539; C 0.738 2.853 0.011; H 3.858 2.317 0.830; H 3.218 2.371 -0.819; H 4.178 0.976 -0.267; H 1.533 -0.386 -0.573; H 2.371 0.142 1.125; H 1.387 3.608 0.460; H -0.296 3.100 0.241; H 0.857 2.894 -1.078; C -1.746 -3.071 1.264; C -0.882 -1.958 1.840; N 0.145 -1.472 0.936; C 1.207 -2.439 0.793; H -2.508 -3.377 1.985; H -1.159 -3.955 1.009; H -2.252 -2.729 0.359; H -0.400 -2.318 2.761; H -1.521 -1.130 2.132; H 1.633 -2.698 1.773; H 1.998 -2.036 0.162; H 0.869 -3.375 0.332; C -1.001 -1.817 -3.174; C 0.067 -0.876 -2.638; N -0.441 0.082 -1.683; C -1.200 1.141 -2.290; H -1.804 -1.279 -3.682; H -1.444 -2.391 -2.357; H -0.571 -2.520 -3.892; H 0.854 -1.457 -2.154; H 0.546 -0.349 -3.477; H -0.608 1.660 -3.060; H -2.114 0.780 -2.780; H -1.501 1.867 -1.539; C -3.836 1.341 0.077; C -2.801 0.240 0.266; N -1.493 0.703 0.674; C -1.523 1.344 1.963; H -4.774 0.915 -0.285; H -3.500 2.084 -0.649; H -4.053 1.859 1.013; H -2.693 -0.317 -0.666; H -3.208 -0.474 1.004; H -2.039 2.313 1.940; H -2.042 0.735 2.722; H -0.512 1.520 2.329"}}, "rates": {"method": "Transition-state theory for this one path, with no tunnelling or recrossing. It's capped where the step or its reverse would outrun the collisions of hard spheres 5 Å across. It's the forward rate alone, in the high-pressure limit, so a small molecule at a reactor's pressure can be far slower, and a surface far faster. The rates aren't checked against measurements, and an error of 10 kJ/mol changes one 8-fold at 300 °C. The methods share their entropies, whose error can be tenfold too, and isn't in the spread.", "200 °C": {"log10_of_the_rate_per_s": {"ωB97M-V": -22.7, "PBE0-D3(BJ)": -21.6, "r²SCAN-D4": -20.1, "ωB97M(2)": -22.6}, "spread_across_methods_in_powers_of_ten": 2.6, "in_ωB97M-V": {"set_by": "the saddle", "ΔH_kJ_per_mol": 319, "log10_of_the_prefactor_of_exp(−ΔH/RT)_per_s": 12.5}}, "300 °C": {"log10_of_the_rate_per_s": {"ωB97M-V": -16.4, "PBE0-D3(BJ)": -15.5, "r²SCAN-D4": -14.3, "ωB97M(2)": -16.4}, "spread_across_methods_in_powers_of_ten": 2.1, "in_ωB97M-V": {"set_by": "the saddle", "ΔH_kJ_per_mol": 319, "log10_of_the_prefactor_of_exp(−ΔH/RT)_per_s": 12.7}}, "400 °C": {"log10_of_the_rate_per_s": {"ωB97M-V": -12.0, "PBE0-D3(BJ)": -11.2, "r²SCAN-D4": -10.2, "ωB97M(2)": -12.0}, "spread_across_methods_in_powers_of_ten": 1.8, "in_ωB97M-V": {"set_by": "the saddle", "ΔH_kJ_per_mol": 319, "log10_of_the_prefactor_of_exp(−ΔH/RT)_per_s": 12.7}}}, "species": [{"species": "Si(NEtMe)4", "name": "tetrakis(ethylmethylamino)silane", "formula": "C12H32N4Si", "spin": "singlet", "starts_relaxed": {"by the learned potential": 64, "by DFT, until clearly higher": 2}, "in_PBE0-D3(BJ)": {"bonds_to_the_centre": [{"ligand": "NEtMe", "count": 4, "distances_Å": {"Si–N": 1.722}, "bond_order": 0.81, "relaxed_force_constant_N_per_m": 411, "ligand's_intrinsic_charge_e": -0.37}], "angles_degrees": {"N–Si–N": [105, 111, 112, 113]}, "centre's_charge_e": {"intrinsic": 1.47, "Bader": 3.15}, "dipole_moment_D": 0.13, "highest_filled_level_eV": -5.83, "orbital_gap_eV": 5.61, "zero_point_energy_kJ_per_mol": 1172.4, "entropy_at_298_K_J_per_mol_K": 665, "strongest_harmonic_infrared_bands_[cm⁻¹,km/mol]": [[1042, 451], [1234, 172], [2976, 196], [2994, 247], [3121, 273]], "atoms_Å": "Si 0.000 0.000 0.000; C 3.568 0.760 -0.291; C 2.563 0.658 0.847; N 1.226 1.096 0.512; C 1.072 2.528 0.452; H 3.644 1.781 -0.671; H 3.271 0.114 -1.120; H 4.563 0.454 0.040; H 2.513 -0.376 1.191; H 2.921 1.249 1.702; H 1.352 2.992 1.407; H 0.033 2.784 0.246; H 1.689 2.995 -0.328; C 0.644 -1.891 3.062; C -0.278 -2.043 1.860; N 0.283 -1.585 0.608; C 1.258 -2.476 0.031; H 0.168 -2.276 3.966; H 0.889 -0.840 3.227; H 1.579 -2.437 2.923; H -1.203 -1.494 2.045; H -0.564 -3.098 1.752; H 2.144 -2.617 0.664; H 1.600 -2.085 -0.928; H 0.825 -3.470 -0.146; C 1.264 0.567 -3.686; C 0.257 0.911 -2.601; N -0.050 -0.187 -1.712; C -0.742 -1.285 -2.341; H 0.896 -0.217 -4.349; H 2.202 0.225 -3.245; H 1.475 1.444 -4.301; H 0.650 1.737 -2.007; H -0.666 1.283 -3.076; H -1.644 -0.949 -2.874; H -0.112 -1.811 -3.068; H -1.049 -2.012 -1.589; C -3.600 -0.603 0.291; C -2.716 0.560 -0.136; N -1.471 0.669 0.592; C -1.604 1.199 1.926; H -4.530 -0.615 -0.281; H -3.863 -0.541 1.349; H -3.087 -1.554 0.127; H -3.273 1.501 -0.021; H -2.487 0.467 -1.199; H -2.073 2.192 1.909; H -2.211 0.564 2.585; H -0.621 1.301 2.386"}}, {"species": "SiH(NEtMe)3", "name": "tris(ethylmethylamino)silane", "formula": "C9H25N3Si", "spin": "singlet", "starts_relaxed": {"by the learned potential": 48, "by DFT, until clearly higher": 2}, "in_PBE0-D3(BJ)": {"bonds_to_the_centre": [{"ligand": "H", "count": 1, "distances_Å": {"Si–H": 1.491}, "bond_order": 0.85, "relaxed_force_constant_N_per_m": 269, "ligand's_intrinsic_charge_e": -0.19}, {"ligand": "NEtMe", "count": 3, "distances_Å": {"Si–N": 1.718}, "bond_order": 0.83, "relaxed_force_constant_N_per_m": 416, "ligand's_intrinsic_charge_e": -0.36}], "angles_degrees": {"H–Si–N": [104, 106, 116], "N–Si–N": [106, 109, 116]}, "centre's_charge_e": {"intrinsic": 1.27, "Bader": 3.06}, "dipole_moment_D": 0.65, "highest_filled_level_eV": -5.91, "orbital_gap_eV": 5.7, "zero_point_energy_kJ_per_mol": 900.5, "entropy_at_298_K_J_per_mol_K": 578, "strongest_harmonic_infrared_bands_[cm⁻¹,km/mol]": [[827, 160], [1043, 299], [1246, 168], [2967, 171], [2990, 250]], "atoms_Å": "Si 0.000 0.000 0.000; H -0.864 1.123 0.464; C 1.767 -2.373 2.482; C 0.831 -2.281 1.287; N -0.032 -1.120 1.302; C -1.074 -1.139 2.294; H 2.420 -1.500 2.524; H 1.215 -2.430 3.422; H 2.390 -3.267 2.411; H 1.428 -2.256 0.371; H 0.225 -3.199 1.228; H -1.733 -2.014 2.183; H -1.692 -0.244 2.203; H -0.676 -1.157 3.315; C -0.736 -3.149 -2.176; C -1.344 -1.970 -1.432; N -0.514 -0.785 -1.441; C -0.449 -0.113 -2.717; H -0.566 -2.918 -3.229; H -1.400 -4.015 -2.132; H 0.222 -3.429 -1.733; H -2.328 -1.738 -1.866; H -1.523 -2.257 -0.394; H 0.117 0.814 -2.623; H 0.045 -0.722 -3.484; H -1.451 0.138 -3.091; C 2.889 1.570 1.546; C 1.975 1.872 0.367; N 1.520 0.708 -0.362; C 2.532 0.060 -1.158; H 3.204 2.494 2.036; H 2.370 0.952 2.281; H 3.790 1.039 1.232; H 1.097 2.415 0.727; H 2.491 2.547 -0.331; H 2.983 0.768 -1.864; H 2.087 -0.752 -1.734; H 3.345 -0.367 -0.557"}}, {"species": "MeN=CHMe", "name": "N-methylethanimine", "formula": "C3H7N", "smiles": "CC=NC", "spin": "singlet"}], "run_times": ["search over shapes, conformers and spins, with the learned potential OrbMol-v2, 3 runs (11 to 49 atoms): 27 to 679 s each on 4 vCPUs (AMD EPYC).", "PBE0-D3(BJ) relaxations and vibrations, in the DFT code, 2 runs (38 to 49 atoms): 251 to 747 s each on 16 vCPUs (AMD EPYC).", "single points in four functionals, with PBE0's charges and bond orders, in the DFT code, 3 runs (38 to 49 atoms): 213 to 434 s each on 16 vCPUs (AMD EPYC).", "PBE0-D3(BJ) relaxations and vibrations, in the DFT code (11 atoms): 15 s on 4 vCPUs (AMD EPYC).", "single points in four functionals, with PBE0's charges and bond orders, in the DFT code (11 atoms): 34 s on 4 vCPUs (AMD EPYC).", "CCSD(T), not tried on CPUs once it had given no value on a GPU: 2 s on 4 vCPUs (AMD EPYC).", "CCSD(T) in a triple-zeta basis, and MP2 in a quadruple-zeta one, in the DFT code, 2 runs (38 to 49 atoms): 74 to 279 s each on one H200.", "CCSD(T) in a triple-zeta basis, and MP2 in a quadruple-zeta one, in the DFT code (11 atoms): 12 s on 8 vCPUs (AMD EPYC).", "search for the saddle point, with the learned potential OrbMol-v2 (49 atoms): 3,969 s on 4 vCPUs (AMD EPYC).", "PBE0-D3(BJ) saddle search and vibrations, in the DFT code (49 atoms): 458 s on 16 vCPUs (AMD EPYC)."]}